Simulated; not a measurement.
{"formula": "KCuPO4", "space_group": "Pbca", "property": "electric field gradients and quadrupole couplings", "method": {"name": "r²SCAN+U (U = 3 eV on Cu)", "program": "dft", "known_error": "In our tests on 74 crystals, none a known magnet or with a U, 83 quadrupole couplings lay typically 10% from the measured ones, but small ones can be far off, and in four salts with nearly degenerate d orbitals Fe's Mössbauer splittings were mostly 1.6 to 3 times too large."}, "notes": ["The gradients are for atoms at rest. Vzz is the tensor's principal value of largest size. A coupling is the size of eQVzz/h, for the isotope's tabulated quadrupole moment Q (Stone, IAEA, INDC(NDS)-0833, 2021). A site's number counts its element's sites in the structure's order.", "The gradients are those of the magnetic state, whose order, uneven filling of the orbitals or slight distortion can give a site a gradient or an asymmetry that the structure's symmetry forbids. Where it makes a site's atoms differ, the largest is given. An NQR line leaves out the hyperfine field of that order, which would split it.", "The remaining notes are on the crystal's structure and ground state.", "In our tests on ten oxides and oxychlorides of divalent Cu, the gap in r²SCAN with a U missed measured ones by 0.4 eV on average, and was from 1.0 too narrow to 0.4 too wide.", "r²SCAN+U can choose the wrong magnetic order, or give one to a crystal that really has none."], "caution": "Some of these results are doubtful; see the notes after them.", "structure": {"cell": {"a": 6.798, "b": 6.713, "c": 17.94}, "sites": [["K", "8c", 0.035, 0.0115, 0.1749], ["Cu", "8c", 0.2081, 0.7274, 0.5049], ["P", "8c", 0.0318, 0.5174, 0.8958], ["O", "8c", 0.0327, 0.192, 0.5493], ["O", "8c", 0.0417, 0.5899, 0.8168], ["O", "8c", 0.1207, 0.6523, 0.0965], ["O", "8c", 0.2376, 0.044, 0.4253]], "relaxed_in": "r²SCAN+U (U = 3 eV on Cu)", "starting_structure": "a measured one from the Crystallography Open Database"}, "values": {"sites": {"K": {"Vzz_1e21_V_per_m2": -1.82, "asymmetry": 0.87, "isotope": "39K", "quadrupole_coupling_size_MHz": 2.66, "highest_NQR_line_MHz": 1.49}, "Cu": {"Vzz_1e21_V_per_m2": -10.8, "asymmetry": 0.34, "Vzz_axis": "at 82° to its shortest bond (to O)", "isotope": "63Cu", "quadrupole_coupling_size_MHz": 57.5, "highest_NQR_line_MHz": 29.3}, "P": {"Vzz_1e21_V_per_m2": -3.72, "asymmetry": 0.75}, "O1": {"Vzz_1e21_V_per_m2": -10.2, "asymmetry": 0.66, "isotope": "17O", "quadrupole_coupling_size_MHz": 6.29, "highest_NQR_line_MHz": 1.76}, "O2": {"Vzz_1e21_V_per_m2": 7.57, "asymmetry": 0.09, "isotope": "17O", "quadrupole_coupling_size_MHz": 4.69, "highest_NQR_line_MHz": 1.4}, "O3": {"Vzz_1e21_V_per_m2": 9.01, "asymmetry": 0.35, "isotope": "17O", "quadrupole_coupling_size_MHz": 5.58, "highest_NQR_line_MHz": 1.64}, "O4": {"Vzz_1e21_V_per_m2": 9.1, "asymmetry": 0.39, "isotope": "17O", "quadrupole_coupling_size_MHz": 5.63, "highest_NQR_line_MHz": 1.64}}}, "ground_state": {"method": "r²SCAN+U", "program": "dft", "energy_above_hull_meV_per_atom": 0, "magnetic_order": "antiferromagnetic"}, "notes_on_the_results": {"notes": ["By Löwdin's projections, Cu's d orbitals hold 9.27 electrons, and dxy + dx²−y² − (dxz + dyz)/2 − dz² is −0.65, with z along the axis of Vzz. These counts move charge from anions to cations, so they compare only between sites with like neighbours, and to about 0.03 electron. A positive imbalance makes Vzz more positive, but uneven p orbitals, which aren't counted, often outweigh it.", "Where the asymmetry is near 1, Vzz's sign and axis say little.", "The remaining notes are on the crystal's structure and ground state.", "The electrons with a U may settle in several states, and this is the lowest that a search found in this cell."]}, "run_times": {"this_property": ["r²SCAN+U single point with electric field gradients (56 atoms, 60 k-points, spin-polarised): 4.1 min on 16 vCPUs (Intel Xeon).", "r²SCAN+U single point (56 atoms, 60 k-points, spin-polarised): 5.2 min on 16 vCPUs (Intel Xeon).", "Together these used 2.5 vCPU-hours."]}}